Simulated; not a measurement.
{"formula": "Zn2GaSbO6", "space_group": "R3", "property": "lattice thermal conductivity", "of": {"temperature_K": 600}, "method": {"name": "the phonons' Boltzmann equation with three-phonon, four-phonon and isotope scattering, and wave-like tunnelling between branches, on forces from r²SCAN", "program": "The DFT code, phono3py 4.13 and FourPhonon 1.3, with our own scripts for the force constants", "known_error": "In our test of r²SCAN near 300 K on 7 crystals with such strongly damped phonons, it was typically a factor of 1.4 from the measured value, and mostly too low."}, "notes": ["The crystal is taken as perfectly ordered, and any mixing of its elements on one kind of site, as in a solid solution, would usually lower the conductivity, and greatly if their masses differ widely.", "The conductivity is a mean over directions, for the perfect lattice as it is at 0 K, whether or not that survives to this temperature.", "The force constants were fitted to the forces in 142 randomly displaced supercells, with Born charges found by perturbation theory with r²SCAN.", "The strongest bonds set the cubic forces' share, which says little of a loosely held atom.", "The carriers' medians are weighted by the heat that each mode carries, and that of the free path needn't be the product of the other two. These medians follow whichever modes still carry the heat, so more scattering can raise them.", "Branches are counted from the lowest at each wavevector.", "The phonons' mesh has 1,089 wavevectors, and a listed mode's share of the heat is that of all its equivalent wavevectors together. The modes nearest Γ also stand for the longer waves that the mesh misses, so their shares, and those of the lowest frequencies, depend on the mesh. The four-phonon rates are sampled at random, so the lifetime and share of a mode that is scattered mostly that way can be far off.", "Tunnelling between branches is in the conductivity, and is left out of the shares of the heat and of the medians.", "An element's sites are numbered in the order in which the structure lists them.", "Wavevectors q are in the reciprocal axes of the conventional cell.", "The values leave out spin–orbit coupling.", "The remaining notes are on the crystal's structure and ground state.", "The gap of an oxide of Zn, Cd, In or tetravalent Sn in r²SCAN is often half the real one."], "caution": "Some of these results are doubtful; see the notes after them.", "values": {"conductivity_W_per_m_K": 3.6, "conductivity_by_axis_W_per_m_K": {"a": 3.5, "b": 3.5, "c": 3.7}, "isotopically_pure_conductivity_W_per_m_K": 3.6, "conductivity_in_100_nm_grains_W_per_m_K": 2.8, "conductivity_by_axis_within_one_100_nm_grain_W_per_m_K": {"a": 2.8, "b": 2.8, "c": 2.7}, "frequency_below_which_heat_is_carried_in_100_nm_grains_cm-1": {"50%": 81, "90%": 271}, "percent_of_heat_by_the_lowest_three_branches_in_100_nm_grains": 68, "lattice_thermal_diffusivity_mm2_per_s": 0.97, "isochoric_heat_capacity_MJ_per_m3_K": 3.68, "heat_carriers": {"median_free_path_nm": 24, "median_speed_km_per_s": 3.4, "median_lifetime_ps": 5.5, "percent_of_heat_capacity_that_carries_half_the_heat": 0.32}, "frequency_below_which_heat_is_carried_cm-1": {"50%": 64, "90%": 211}, "percent_of_heat_by_frequency_cm-1": {"0 to 50": 34, "50 to 100": 40, "100 to 150": 7, "150 to 200": 8, "200 to 250": 3, "250 to 300": 2, "300 to 350": 2, "over 350": 4}, "percent_of_heat_by_branch": {"1": 16, "2": 32, "3": 28, "4": 3, "5": 1, "6": 1, "7 to 30": 18}, "modes_that_carry_the_most_heat": [{"branch": 3, "at": "q = (1/11, 0, 0)", "equivalent_wavevectors": 6, "frequency_cm-1": 50, "speed_km_per_s": 7.2, "lifetime_ps": 16, "percent_of_heat": 10.2}, {"branch": 3, "at": "q = (0, 0, 1/3)", "equivalent_wavevectors": 2, "frequency_cm-1": 54, "speed_km_per_s": 6.5, "lifetime_ps": 29, "percent_of_heat": 7.1}, {"branch": 2, "at": "q = (1/11, 0, 0)", "equivalent_wavevectors": 6, "frequency_cm-1": 26, "speed_km_per_s": 3.8, "lifetime_ps": 31, "percent_of_heat": 5.5}, {"branch": 2, "at": "q = (1/11, 0, 1/3)", "equivalent_wavevectors": 6, "frequency_cm-1": 41, "speed_km_per_s": 3.7, "lifetime_ps": 28, "percent_of_heat": 5.0}, {"branch": 2, "at": "q = (0, 1/11, 1/3)", "equivalent_wavevectors": 6, "frequency_cm-1": 40, "speed_km_per_s": 3.6, "lifetime_ps": 19, "percent_of_heat": 3.2}, {"branch": 3, "at": "q = (1/11, 0, 1/3)", "equivalent_wavevectors": 6, "frequency_cm-1": 71, "speed_km_per_s": 6.3, "lifetime_ps": 5.7, "percent_of_heat": 2.9}, {"branch": 1, "at": "q = (1/11, 0, 0)", "equivalent_wavevectors": 6, "frequency_cm-1": 22, "speed_km_per_s": 3.3, "lifetime_ps": 16, "percent_of_heat": 2.2}, {"branch": 3, "at": "q = (0, 1/11, 1/3)", "equivalent_wavevectors": 6, "frequency_cm-1": 69, "speed_km_per_s": 6.2, "lifetime_ps": 4.3, "percent_of_heat": 2.1}], "heat_capacity_weighted_anharmonic_linewidth_percent_of_frequency": 5.4, "cubic_forces_at_classical_thermal_displacements_percent_of_harmonic": 21, "four_phonon_percent_of_heat_carrying_phonons_scattering": 18, "tunnelling_percent_of_conductivity": 21}, "structure": {"cell": {"a": 5.153, "c": 13.606}, "sites": [["Zn", "3a", 0, 0, 0], ["Zn", "3a", 0, 0, 0.4988], ["Ga", "3a", 0, 0, 0.2207], ["Sb", "3a", 0, 0, 0.7173], ["O", "9b", 0.0441, 0.3502, 0.7903], ["O", "9b", 0.0438, 0.6926, 0.2902]], "relaxed_in": "r²SCAN", "starting_structure": "a calculated one from the Alexandria database"}, "ground_state": {"method": "r²SCAN", "program": "dft", "energy_above_hull_meV_per_atom": 42, "magnetic_order": "none"}, "notes_on_the_results": {"notes": ["The conductivity would be 18% higher without four-phonon scattering, and unchanged in the relaxation-time approximation.", "Our own correction for the longest sound waves, which phono3py's mesh samples poorly, gives 14% of the conductivity.", "The grains' walls are taken to scatter every phonon. The conductivity in grains includes 0.74 W/(m K) of tunnelling, which was calculated again with the walls' scattering added to the modes' widths. The values by axis within one grain include tunnelling.", "Tunnelling isn't calculated again for the mean values without four-phonon scattering and with one isotope of each element, but is held at 0.74 W/(m K).", "By the fitted force constants, the lowest optical mode at Γ is 112 cm⁻¹, moving the atoms mostly along c, with 82% of its kinetic energy on Zn (68% on Zn1 and 15% on Zn2) and 11% on Sb; and the lowest mode of the waves that double the cell, at q = (0, 1/2, 1), is 94 cm⁻¹, with 59% of its kinetic energy on Zn (37% on Zn1 and 21% on Zn2), 18% on Sb, 12% on O and 11% on Ga. A mode can be low because its atoms are heavy, so these shares needn't show which atom is held most loosely.", "At 600 K its phonons are strongly damped. Heat then also shifts their frequencies, which is left out, and can change the value by a third or more.", "A separate calculation of its harmonic spectrum, by frozen waves, found no imaginary mode at its own wavevectors."]}, "run_times": {"this_property": ["Drawing of randomly displaced supercells: 2 s on 4 vCPUs (AMD EPYC).", "r²SCAN single point, 124 runs: from 9 s (30 atoms, 9 k-points) to 22 s (50 atoms, 9 k-points) on 4 vCPUs (AMD EPYC), summing to 31 min.", "r²SCAN single point, 22 runs (50 atoms, 12 k-points): 6 to 12 s each on 16 vCPUs, summing to 3.3 min.", "r²SCAN DFPT permittivity and Born charges with their ground state (10 atoms, 162 k-points, further k-points of its own for the field's response): 25 s on 16 vCPUs (AMD EPYC).", "phono3py and FourPhonon, phonon Boltzmann transport with three-phonon scattering and randomly sampled four-phonon processes, after a fit of force constants to given forces (10 atoms, 1,089 three-phonon q-points): 4.9 min on 16 vCPUs (AMD EPYC).", "Together these used 4.4 vCPU-hours."]}}